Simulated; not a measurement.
{"formula": "Ti6BeSb2", "space_group": "P-62m", "property": "electric field gradients and quadrupole couplings", "method": {"name": "r²SCAN", "program": "dft", "known_error": "In our tests on 74 crystals, 83 quadrupole couplings of various elements lay typically 10% from the measured ones, and within 25% four times in five, though small ones can be far off."}, "notes": ["The gradients are for atoms at rest. Vzz is the tensor's principal value of largest size. A coupling is the size of eQVzz/h, for the isotope's tabulated quadrupole moment Q (Stone, IAEA, INDC(NDS)-0833, 2021). A site's number counts its element's sites in the structure's order.", "Spin–orbit coupling is left out, which can move the gradients at and beside Sb. In our tests it moved some heavy elements' by next to nothing, and Bi's in Bi₂Se₃ by over half."], "caution": "Some of these results are doubtful; see the notes after them.", "structure": {"cell": {"a": 7.092, "c": 3.569}, "sites": [["Ti", "3f", 0.3863, 0, 0], ["Ti", "3g", 0.771, 0, 0.5], ["Be", "1a", 0, 0, 0], ["Sb", "2d", "1/3", "2/3", 0.5]], "relaxed_in": "r²SCAN", "starting_structure": "a calculated one from the Open Quantum Materials Database"}, "values": {"sites": {"Ti1": {"Vzz_1e21_V_per_m2": -3.18, "asymmetry": 0.84, "isotope": "49Ti", "quadrupole_coupling_size_MHz": 19.0, "highest_NQR_line_MHz": 3.76}, "Ti2": {"Vzz_1e21_V_per_m2": -0.93, "asymmetry": 0.73, "isotope": "49Ti", "quadrupole_coupling_size_MHz": 5.56, "highest_NQR_line_MHz": 1.12}, "Be": {"Vzz_1e21_V_per_m2": -0.2, "asymmetry": 0.0, "isotope": "9Be", "quadrupole_coupling_size_MHz": 0.262, "highest_NQR_line_MHz": 0.131}, "Sb": {"Vzz_1e21_V_per_m2": 6.93, "asymmetry": 0.0, "Vzz_axis": "along c", "isotope": "121Sb", "quadrupole_coupling_size_MHz": 91.0, "highest_NQR_line_MHz": 27.3}}}, "ground_state": {"method": "r²SCAN", "program": "dft", "energy_above_hull_meV_per_atom": 0, "magnetic_order": "none"}, "notes_on_the_results": {"notes": ["By Löwdin's projections, Sb's p orbital along the axis of Vzz holds 1.25 electrons, and the two across it 1.33 each on average. These counts move charge from anions to cations, so they compare only between sites with like neighbours, and to about 0.03 electron. In our tests an imbalance of under 0.2 electron followed the gradient poorly.", "At Ti1, Ti2 and Be, a coarser mesh of k-points may change the gradient by up to a quarter, or by 0.04 × 10²¹ V/m² where it is small.", "Where the asymmetry is near 1, Vzz's sign and axis say little."]}, "run_times": {"this_property": ["r²SCAN single point with electric field gradients (9 atoms, 3,312 k-points): 17 s on 16 vCPUs (Intel Xeon).", "r²SCAN single point with electric field gradients (9 atoms, 1,458 k-points): 68 s on 4 vCPUs (Intel Xeon).", "r²SCAN single point (9 atoms, 686 k-points): 36 s on 4 vCPUs (Intel Xeon).", "Together these used 11 vCPU-minutes."]}}